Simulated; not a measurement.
{"step": "OC(O)CFO* → CFC(O)O* + O*", "face": "Cu(111)", "about": "Part of a network of reactions for the thermal atomic layer deposition of Cu on itself. The slab was cut from the crystal at rev-vdW-DF2's lattice (a = 3.608 Å), and is 6.2 Å thick, with its lowest 50% of atoms held. In rev-vdW-DF2's tests of this slab with Cl, CO and an adatom, a finer k-mesh than the energies' moved an energy of adsorption by up to 0.02 eV (1.4%), a wider cell (where the site was the same) by 0.03 eV (2.2%), and more held layers by 0.04 eV (3.0%), where the percentages are of those energies' mean size.", "method": "Plane-wave PAW DFT in our DFT code. rev-vdW-DF2 made the structures and vibrations, from starts that learned potentials proposed, and r²SCAN+rVV10, optB88-vdW and RPBE are single points on those structures. optB88-vdW is close kin to rev-vdW-DF2, so their agreement shows little, and RPBE has no dispersion, so it binds large fragments too weakly. A star marks what is adsorbed. Each fragment is alone in its cell on a clean face, where a film that grows is crowded and rough. Energies are electronic, with no zero-point energy unless they say so. The slab is Cu64, with its lowest 32 atoms held, in a cell of 0.90 nm² by 25 Å, with a dipole correction. Its k-mesh is 2×2 shifted for structures and 4×4 shifted for energies, which are extrapolated from a Gaussian smearing of 0.2 eV. Each energy had a search for lower electronic states. rev-vdW-DF2's also tested for a magnet, and the other methods have spin only where it found one. Wavenumbers are with the slab held still, so by the reduced mass the stretch of a bond to one of its atoms is too low, by up to about half where that atom is much the lighter. Reactants and products are each at their lowest found, and apart, from runs that aren't among those timed here. Atoms count as bonded within 1.22 times the sum of their covalent radii plus 0.1 Å, and hollows of different stacking aren't told apart.", "search": "The learned potential PET-MAD began 18 scans and 40 guesses with the bonds half made, and refined the lowest, which it also tried at 24 other places. Another learned potential climbed from 32 copies of the lowest tops. DFT tried 4 of the lowest paths, and a lower one may exist. Moves between sites and conformers are taken to be faster than the step. One calculator jumped between all these structures, which is the likely cause of any warning on its trajectory's energy.", "known_errors": ["Against 15 barriers of small molecules on Ru, Rh, Ir and NiAl, derived from measurements (three are those of functionals that match molecular beams, one of them RPBE), the mean absolute error was 0.41 eV (46% of the mean size) in rev-vdW-DF2, 0.50 (55%) in r²SCAN+rVV10, 0.35 (39%) in optB88-vdW and 0.16 (18%) in RPBE. On average rev-vdW-DF2 put the 7 from the gas 0.56 eV (77%) too low, the 5 splittings on the surface 0.29 eV (31%) too low and the 3 recombinations 0.28 eV (22%) too high. In rev-vdW-DF2, 29 differences between them of over 0.2 eV (0.87 on average) were 58% off, and 86% had the right sign. So rev-vdW-DF2 missed our pass mark (0.2 eV and 25%, with differences under 50% off and 85% right in sign). RPBE met it. Trends between faces are barely tested. No measured case had a halogen, a precursor or a large ligand, or was on Mo or a silicide.", "A random 162 steps were searched again on PET-MAD alone, about three times as hard and from another seed. In rev-vdW-DF2 its top was over 0.1 eV lower (about 14% of a typical barrier) in 24, and that much higher in 11. Only 10 of the lower ones were converged saddles that lead to the products, and those were at most 0.5 eV lower.", "As a test of the program alone, VASP made r²SCAN+rVV10 single points on the same structures for 1099 steps of smaller fragments without spin. Its barriers differed from our DFT code's by a mean 0.004 eV (0.6% of their mean size), and by at most 0.03."], "outcome": "The top is a saddle that was converged on DFT's forces, with a negative curvature along its mode. DFT relaxations from its two sides gave the structures before and after it. Those could stop at 0.05 eV/Å, so either may be a shelf and no true minimum.", "top_above_the_reactants_eV": {"rev-vdW-DF2": 2.39, "r²SCAN+rVV10": 2.15, "optB88-vdW": 2.39, "RPBE": 2.97, "range": "0.82 eV, 33% of their mean size (0.24 eV without RPBE)"}, "reaction_energy_eV": {"rev-vdW-DF2": 1.82, "r²SCAN+rVV10": 1.51, "optB88-vdW": 1.83, "RPBE": 2.39, "range": "0.88 eV, 47% of their mean size (0.32 eV without RPBE)", "signs": "agree"}, "rates": {"about": "By transition-state theory, at kT/h over the highest in free energy of the top and the two sides, with no tunnelling, diffusion or count of equivalent paths. Where two fragments meet, a constant is per site, and is to be multiplied by both coverages. The adsorbate's atoms vibrate harmonically on a rigid slab, with imaginary modes and those under 50 cm⁻¹ raised to that, which understates the entropy of what is loosely bound.", "°C": [200, 300, 400], "forward": {"rev-vdW-DF2_zero_point_change_to_the_top_eV": -0.09, "rev-vdW-DF2_prefactor_over_the_top_at_300_°C_per_s": "3.3e+11", "log10_rate_constant_per_s": {"rev-vdW-DF2": [-13.0, -8.7, -5.7], "r²SCAN+rVV10": [-10.5, -6.6, -3.9], "optB88-vdW": [-13.0, -8.7, -5.7], "RPBE": [-19.1, -13.8, -10.0], "range": [8.6, 7.2, 6.1], "range_without_RPBE": [2.5, 2.1, 1.8]}}, "backward": {"rev-vdW-DF2_zero_point_change_to_the_top_eV": -0.01, "rev-vdW-DF2_prefactor_over_the_top_at_300_°C_per_s": "5.9e+12", "log10_rate_constant_per_s": {"rev-vdW-DF2": [6.6, 7.7, 8.5], "r²SCAN+rVV10": [6.0, 7.2, 8.0], "optB88-vdW": [6.8, 7.9, 8.6], "RPBE": [6.7, 7.8, 8.5], "range": [0.8, 0.7, 0.6], "range_without_RPBE": [0.8, 0.7, 0.6]}}}, "in_rev-vdW-DF2": {"apart": {"OC(O)CFO*": "O to 1 Cu (×2)", "O*": "O to 3 Cu", "CFC(O)O*": "O to 2 Cu; C to 2 Cu"}, "along_the_path": {"before": {"eV_against_the_top_on_the_structures_mesh": -2.07, "parting_C4–O5_Å": 1.21, "bonded": "O to 3 Cu"}, "top": {"eV_against_the_top_on_the_structures_mesh": 0.0, "parting_C4–O5_Å": 2.42, "bonded": "O to 1 Cu; C to 1 Cu; O to 3 Cu"}, "after": {"eV_against_the_top_on_the_structures_mesh": -0.38, "parting_C4–O5_Å": 4.19, "bonded": "O to 1 Cu; C to 2 Cu; O to 3 Cu"}}, "at_the_top": {"bonds_to_the_slab_Å": {"O1–Cu(s)": [2.01], "C4–Cu(s)": [1.91], "O5–Cu(s)": [1.9, 1.9, 1.95]}, "own_bonds_Å": {"O1–C2": 1.34, "C2–O3": 1.21, "C2–C4": 1.54, "C4–F6": 1.31}, "bader_charge_e": -1.62, "bader_charges_e": {"O1": -1.12, "C2": 1.6, "O3": -1.06, "C4": 0.5, "O5": -0.93, "F6": -0.62}, "work_function_eV": {"clean": 5.02, "with_it": 6.03}, "d_band_centre_of_the_bonded_atoms_when_clean_eV": -2.44, "largest_move_of_a_slab_atom_Å": 0.15, "wavenumbers_cm-1": "38i 52 71 118 212 220 248 309 329 352 423 500 663 701 891 1050 1182 1695", "structure_Å": "O1 0.00 0.00 1.58; C2 0.96 0.13 2.50; O3 0.82 -0.04 3.69; C4 2.29 0.59 1.90; O5 2.55 -1.71 1.19; F6 3.23 0.62 2.82; Cu(s) -0.06 1.27 0.02; Cu(s) 2.56 1.26 0.13; Cu(s) 2.51 -3.28 0.12; Cu(s) 1.18 -1.04 -0.02; Cu(s) 3.88 -0.96 0.05"}}, "run_times": ["a search for a fragment's poses with the learned potential PET-MAD (70 atoms): 1,125 s on 16 vCPUs (Intel Xeon).", "a search for a step's saddles with the learned potential PET-MAD (70 atoms): 1,587 s on 16 vCPUs (Intel Xeon).", "rev-vdW-DF2 search for a saddle and its ends in our DFT code, with the learned potential PET-MAD choosing the steps, 2 runs (70 atoms): 1,043 to 1,635 s each on 16 vCPUs (AMD EPYC, Intel Xeon).", "rev-vdW-DF2 relaxation of a slab in our DFT code (64 atoms): 33 s on 16 vCPUs (AMD EPYC).", "rev-vdW-DF2 single point on a slab in our DFT code, with a search for lower electronic states, 3 runs (64 to 70 atoms): 22 to 499 s each on 16 vCPUs (AMD EPYC, Intel Xeon).", "r²SCAN+rVV10 single point on a slab in our DFT code, with a search for lower electronic states, 2 runs (64 to 70 atoms): 210 to 254 s each on 16 vCPUs (AMD EPYC).", "optB88-vdW single point on a slab in our DFT code, with a search for lower electronic states, 2 runs (64 to 70 atoms): 61 to 73 s each on 16 vCPUs (AMD EPYC, Intel Xeon).", "RPBE single point on a slab in our DFT code, with a search for lower electronic states, 2 runs (64 to 70 atoms): 50 to 205 s each on 16 vCPUs (AMD EPYC, Intel Xeon).", "searches for saddles and their ends with a learned potential, and not DFT (70 atoms): 35 s on one shared H100.", "rev-vdW-DF2 force constants of an adsorbate by finite differences in our DFT code (70 atoms): 342 s on 16 vCPUs (AMD EPYC)."]}